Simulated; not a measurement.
{"formula": "KNaPo", "space_group": "Pnma", "property": "effective masses", "method": {"name": "r²SCAN+rVV10 without spin–orbit coupling or phonons, as the bare bands' conductivity masses, averaged over each edge's carriers at 300 K", "program": "The DFT code and BoltzTraP2 26.3.1", "known_error": "Without spin–orbit coupling, masses in compounds of Tl, Pb, Bi, Po or At can be far off, and in our tests on two lead chalcogenides were about four times the measured ones or more."}, "notes": ["A carrier's mass is the harmonic mean over directions.", "The distance to the next band is the least at one k-point, among the states within 0.1 eV of the edge.", "Spin–orbit coupling on its heavy atoms can change the masses markedly.", "The remaining notes are on the crystal's structure and ground state.", "Nearly all the compounds of Po from which the hull is built are copies of like elements' compounds, so a missing competing phase is likelier than usual.", "Without spin–orbit coupling, the gap in r²SCAN+rVV10 of a compound of Pb, Bi or Po can be far wider than the real one, as it is in PbTe and Bi₂Te₃.", "With spin–orbit coupling a gap in r²SCAN+rVV10 is usually too narrow, so it needn't be nearer the real one than the gap without."], "structure": {"cell": {"a": 8.675, "b": 5.227, "c": 9.408}, "sites": [["K", "4c", 0.0115, 0.25, 0.1895], ["Na", "4c", 0.1475, 0.25, 0.5742], ["Po", "4c", 0.2759, 0.25, 0.8949]], "relaxed_in": "r²SCAN+rVV10", "starting_structure": "a guess, made by putting other elements into another crystal's structure, with its cell estimated from like compounds, by learned potentials and a fit to DFT's volumes"}, "values": {"electron_mass_mₑ": 0.18, "electron_masses_by_direction_mₑ": {"along c": 0.18, "along a": 0.18, "along b": 0.19}, "electron_density_of_states_mass_mₑ": 0.18, "effective_density_of_conduction_states_at_300_K_per_cm3": 1.9e+18, "conduction_bottom_at": "Γ", "distance_to_the_next_conduction_band_eV": 1.34, "hole_mass_mₑ": 1.2, "hole_masses_by_direction_mₑ": {"along a": 0.63, "along c": 1.9, "along b": 3.0}, "hole_density_of_states_mass_mₑ": 1.5, "effective_density_of_valence_states_at_300_K_per_cm3": 4.7e+19, "valence_top_at": "Γ", "distance_to_the_next_valence_band_eV": 0.02}, "ground_state": {"method": "r²SCAN+rVV10", "program": "dft", "energy_above_hull_meV_per_atom": 0, "magnetic_order": "none"}, "run_times": {"this_property": ["r²SCAN+rVV10 single point with band energies, 6 runs (12 atoms, 24 k-points): from 10 s (bands at 86 k-points) to 53 s (bands at 320 k-points) on 16 vCPUs, summing to 2.5 min.", "BoltzTraP2, band interpolation and Boltzmann transport (12 atoms, 7 bands, 344 irreducible k-points): 10 s on 4 vCPUs (AMD EPYC).", "Together these used 41 vCPU-minutes."]}}